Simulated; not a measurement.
{"series": "Ions by the loss of H from Ta(NtBu)Hₙ, in the gas", "what_changes": "the number of H ligands, n", "about": "These values are gathered from the members' own records, and the series may have further members that aren't given here. A pair of members is compared in the methods that have both. The methods disagree on it if two put it in opposite orders, each by more than any stated margin, and it's otherwise too close to tell if one is within that margin. Signs are counted likewise. A percentage is null where the mean size is within the margin. Agreement between methods doesn't show that they're right.", "quantities": [{"quantity": "the threshold at 0 K of dissociative attachment, with the electron on what is lost, in eV", "methods_and_checks": ["A threshold is the least energy that an electron has to bring for the parts at rest, with no barrier or resonance calculated, and a negative one means that the step gives out energy. Single points in PySCF, in a triple-zeta basis with diffuse functions (quadruple zeta for CCSD(T)), on ωB97X-D3(BJ) structures, with a shared spin–orbit shift and, unless the value is vertical, zero-point energy. A member may never have been made. Each ion has the lowest form that any start reached. Other isomers weren't searched for, and may lie lower. Thresholds of attachment aren't checked against measurements."], "members": [{"member": "e⁻ + Ta(NtBu)H → Ta(NtBu) + H⁻", "note": "The methods disagree on the spin of Ta(NtBu)H: the triplet is lower in PBE0-D3(BJ), by up to 0.04 eV. The relaxed Ta(NtBu)H is taken as the singlet in every method. In ωB97M-V, Ta(NtBu)H is a mixture of spins (⟨S²⟩ is 0.61, against 0.00 for a pure singlet), and no energy is corrected for that. Its own record has more doubts."}, {"member": "e⁻ + Ta(NtBu)H2 → Ta(NtBu)H + H⁻", "note": "The methods disagree on the spin of Ta(NtBu)H: the triplet is lower in PBE0-D3(BJ), by up to 0.04 eV. The relaxed Ta(NtBu)H is taken as the singlet in every method. In ωB97M-V, Ta(NtBu)H is a mixture of spins (⟨S²⟩ is 0.61, against 0.00 for a pure singlet), and no energy is corrected for that. Its own record has more doubts.", "ωB97M-V": 2.6, "PBE0-D3(BJ)": 2.69, "r²SCAN-D4": 2.63, "B2GP-PLYP-D3(BJ)": 2.79, "CCSD(T)": 2.59}, {"member": "e⁻ + Ta(NtBu)H3 → Ta(NtBu)H2 + H⁻", "ωB97M-V": 2.65, "PBE0-D3(BJ)": 2.71, "r²SCAN-D4": 2.65, "B2GP-PLYP-D3(BJ)": 2.88, "CCSD(T)": 2.71}]}, {"quantity": "the threshold at 0 K of dissociative ionisation, in eV", "methods_and_checks": ["A threshold is the least energy that an electron has to bring for the parts at rest, with no barrier or resonance calculated, and a negative one means that the step gives out energy. Single points in PySCF, in a triple-zeta basis with diffuse functions (quadruple zeta for CCSD(T)), on ωB97X-D3(BJ) structures, with a shared spin–orbit shift and, unless the value is vertical, zero-point energy. A member may never have been made. Each ion has the lowest form that any start reached. Other isomers weren't searched for, and may lie lower. The check that follows covers only the members that are marked as within it. On 16 measured thresholds of dissociative ionisation (of halomethanes, three hydrides and three carbonyls), ωB97M-V is off by a mean of 0.25 eV (2.1%), which passes the limit of 3% that was set beforehand, as do its trends."], "members": [{"member": "e⁻ + Ta(NtBu)H → Ta(NtBu)⁺ + H + 2 e⁻", "note": "The methods disagree on the spin of Ta(NtBu)H: the triplet is lower in PBE0-D3(BJ), by up to 0.04 eV. The relaxed Ta(NtBu)H is taken as the singlet in every method. The methods disagree on the spin of Ta(NtBu)⁺: the triplet is lower in PBE0-D3(BJ) and r²SCAN-D4, by up to 0.06 eV. The relaxed Ta(NtBu)⁺ is taken as the singlet in every method. Its own record has more doubts.", "ωB97M-V": 9.42, "PBE0-D3(BJ)": 9.35, "r²SCAN-D4": 9.46, "B2GP-PLYP-D3(BJ)": 9.22, "CCSD(T)": 9.43}, {"member": "e⁻ + Ta(NtBu)H2 → Ta(NtBu)H⁺ + H + 2 e⁻", "ωB97M-V": 9.94, "PBE0-D3(BJ)": 9.75, "r²SCAN-D4": 9.84, "B2GP-PLYP-D3(BJ)": 9.68, "CCSD(T)": 9.85}, {"member": "e⁻ + Ta(NtBu)H3 → Ta(NtBu)H2⁺ + H + 2 e⁻", "ωB97M-V": 10.41, "PBE0-D3(BJ)": 10.22, "r²SCAN-D4": 10.31, "B2GP-PLYP-D3(BJ)": 10.19, "CCSD(T)": 10.34}], "agreement": {"margin": 0.05, "all methods": {"on_each_member's_sign": {"agree": 3, "disagree": 0}, "on_each_pair's_order": {"agree": 3, "disagree": 0}}, "PBE0-D3(BJ) against ωB97M-V": {"on_each_member's_sign": {"agree": 3, "disagree": 0}, "on_each_pair's_order": {"agree": 3, "disagree": 0}, "mean_difference": -0.15, "mean_absolute_difference_as_percent_of_the_mean_size": 1.5, "mean_absolute_difference_in_changes_between_members_as_percent_of_their_mean_size": 12.1}, "r²SCAN-D4 against ωB97M-V": {"on_each_member's_sign": {"agree": 3, "disagree": 0}, "on_each_pair's_order": {"agree": 3, "disagree": 0}, "mean_difference": -0.0533, "mean_absolute_difference_as_percent_of_the_mean_size": 0.8, "mean_absolute_difference_in_changes_between_members_as_percent_of_their_mean_size": 14.1}, "B2GP-PLYP-D3(BJ) against ωB97M-V": {"on_each_member's_sign": {"agree": 3, "disagree": 0}, "on_each_pair's_order": {"agree": 3, "disagree": 0}, "mean_difference": -0.227, "mean_absolute_difference_as_percent_of_the_mean_size": 2.3, "mean_absolute_difference_in_changes_between_members_as_percent_of_their_mean_size": 6.1}, "CCSD(T) against ωB97M-V": {"on_each_member's_sign": {"agree": 3, "disagree": 0}, "on_each_pair's_order": {"agree": 3, "disagree": 0}, "mean_difference": -0.05, "mean_absolute_difference_as_percent_of_the_mean_size": 0.6, "mean_absolute_difference_in_changes_between_members_as_percent_of_their_mean_size": 10.1}}}, {"quantity": "the threshold at 0 K of dissociative attachment, with the electron on what remains, in eV", "methods_and_checks": ["A threshold is the least energy that an electron has to bring for the parts at rest, with no barrier or resonance calculated, and a negative one means that the step gives out energy. Single points in PySCF, in a triple-zeta basis with diffuse functions (quadruple zeta for CCSD(T)), on ωB97X-D3(BJ) structures, with a shared spin–orbit shift and, unless the value is vertical, zero-point energy. A member may never have been made. Each ion has the lowest form that any start reached. Other isomers weren't searched for, and may lie lower. Thresholds of attachment aren't checked against measurements."], "members": [{"member": "e⁻ + Ta(NtBu)H → Ta(NtBu)⁻ + H", "note": "The methods disagree on the spin of Ta(NtBu)H: the triplet is lower in PBE0-D3(BJ), by up to 0.04 eV. The relaxed Ta(NtBu)H is taken as the singlet in every method. In ωB97M-V, Ta(NtBu)H is a mixture of spins (⟨S²⟩ is 0.61, against 0.00 for a pure singlet), and no energy is corrected for that. Its own record has more doubts."}, {"member": "e⁻ + Ta(NtBu)H2 → Ta(NtBu)H⁻ + H", "note": "In the reference determinant of CCSD(T), Ta(NtBu)H⁻ is a mixture of spins (⟨S²⟩ is 0.96, against 0.75 for a pure doublet), which makes CCSD(T) and B2GP-PLYP-D3(BJ) less sure.", "ωB97M-V": 2.24, "PBE0-D3(BJ)": 2.26, "r²SCAN-D4": 2.33, "B2GP-PLYP-D3(BJ)": 2.37, "CCSD(T)": 2.13}, {"member": "e⁻ + Ta(NtBu)H3 → Ta(NtBu)H2⁻ + H", "note": "The methods disagree on the spin of Ta(NtBu)H2⁻: the singlet is lower in B2GP-PLYP-D3(BJ), by up to 0.03 eV. The relaxed Ta(NtBu)H2⁻ is taken as the triplet in every method.", "ωB97M-V": 2.53, "PBE0-D3(BJ)": 2.45, "r²SCAN-D4": 2.49, "B2GP-PLYP-D3(BJ)": 2.7, "CCSD(T)": 2.59}]}]}